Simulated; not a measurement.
{"formula": "Ca4RuSn", "space_group": "C2/c", "property": "relaxed structure and formation energy", "method": {"name": "r²SCAN", "program": "dft", "known_error": "On alloys and other crystals with few anions or none in our tests, it missed measured formation enthalpies by 0.05 eV per atom and volumes by 1.5% on average. Its competing phases and elements may have used any of our builds. Put on one zero, their energies agreed within 0.13 meV per atom in nine of ten, but about one magnetic run in fifty ended in another state."}, "notes": ["A learned potential took the relaxation's first steps, and DFT finished it. No distortion of lower symmetry was looked for, except any that an order of spins or orbitals brings, so the crystal may be unstable against one.", "The values with spin–orbit coupling rest on a further run, with no atom moved and the spins started along c. All the others leave it out.", "The hull is built from a list of measured and predicted phases of these elements, in the same method. Most of those were relaxed by a learned potential and then loosely by DFT, which in a few left the potential's cell as it was.", "In our tests the cohesive energies of 22 transition metals missed by 0.4 eV per atom on average, and a compound carries its elements' errors in proportion.", "The states at the Fermi level are averaged over about 0.1 eV.", "A label such as Ca1 counts that element's sites, in the structure's order.", "The formation energy is relative to fcc Ca, hcp Ru and grey Sn.", "Our list of phases has no other structure of this formula, so none was compared.", "r²SCAN puts grey tin, the reference for Sn, about 0.1 eV per atom too far below white tin, the metal (against the real difference in Mehl et al., arXiv:2010.07168). So a metal's formation energy can be about 0.1 eV too high for each Sn atom, as our fit to measured intermetallics also finds, with a wide scatter. That changes its energy above the hull only where elemental Sn is a competing phase.", "The magnetic orders were compared without spin–orbit coupling, which is strong on Ru, and can change which is lowest.", "r²SCAN can give a metal moments that are too large, or that the real one lacks, and can choose the wrong order."], "caution": "Some of these results are doubtful; see the notes after them.", "structure": {"cell": {"a": 9.194, "b": 14.344, "c": 5.675, "beta": 110.07}, "sites": [["Ca", "8f", 0.1183, 0.1683, 0.0626], ["Ca", "8f", 0.2044, 0.4331, 0.3462], ["Ru", "4e", 0, 0.002, 0.25], ["Sn", "4e", 0, 0.6353, 0.25]], "relaxed_in": "r²SCAN", "before_relaxation": {"source": "a calculated one from the Alexandria database", "space_group": "C2/c", "cell": {"a": 9.204, "b": 14.429, "c": 5.593, "beta": 109.31}, "sites": [["Ca", "8f", 0.1194, 0.1698, 0.0649], ["Ca", "8f", 0.2038, 0.4321, 0.3462], ["Ru", "4e", 0, 0.0008, 0.25], ["Sn", "4e", 0, 0.635, 0.25]]}}, "values": {"formation_energy_eV_per_atom": -0.293, "energy_above_hull_meV_per_atom": 90, "cohesive_energy_eV_per_atom": 3.27, "band_gap_eV": 0.0, "states_at_fermi_level_per_eV_per_atom": 0.5, "unenhanced_sommerfeld_coefficient_mJ_per_K2_per_mol_of_atoms": 1.19, "density_g_per_cm3": 3.59, "volume_Å3_per_atom": 29.29, "magnetic_order": "ferromagnetic", "kind_of_order_is_decided_in_this_method": false, "net_moment_μB_per_formula_unit": 0.6, "formation_energy_with_spin_orbit_eV_per_atom": -0.293, "band_gap_with_spin_orbit_eV": 0.0, "states_at_fermi_level_with_spin_orbit_per_eV_per_atom": 0.51, "dimensions_of_bonding": 3, "is_polar": false, "nearest_neighbours_Å": {"Ru–Ru": 2.84, "Ca–Ru": 2.97, "Ca–Sn": 3.31}, "neighbours": {"Ca1": "2 Ru at 2.97 and 3.00 Å (57° apart), 2 Sn at 3.31 and 3.33 Å and 7 Ca at 3.47 to 3.86 Å", "Ca2": "2 Ru at 3.04 and 3.11 Å, 3 Sn (2 at 3.40 and 1 at 3.56 Å) and 7 Ca at 3.43 to 3.86 Å", "Ru": "2 Ru at 2.84 Å and 8 Ca at 2.97 to 3.11 Å", "Sn": "10 Ca at 3.31 to 3.56 Å"}, "lowest_mixture_of_other_formulas": [{"formula": "Ca2Sn", "space_group": "Pnma", "share_of_atoms": 0.5, "formation_energy_eV_per_atom": -0.766, "structure_is_from": "the Materials Project"}, {"formula": "Ca", "share_of_atoms": 0.333}, {"formula": "Ru", "share_of_atoms": 0.167}], "energy_above_that_mixture_meV_per_atom": 90}, "notes_on_the_results": {"notes": ["In the search of magnetic orders, one start lost its moments as it relaxed, and ended about 29 meV per atom below the ground state that is given, in another structure. So the crystal has a lower form."]}, "run_times": {"relaxation_and_ground_state": ["The learned potential PET-MAD, first guess at the structure, which DFT may not use (12 atoms): 9 s on 4 vCPUs (AMD EPYC).", "r²SCAN single point, 2 runs (12 atoms): 19 s (24 k-points, spin-polarised) and 19 s (96 k-points, light settings) on 4 vCPUs (AMD EPYC).", "r²SCAN single point, 13 runs: from 11 s (12 atoms, 96 k-points, spin-polarised, light settings) to 2.9 min (24 atoms, 162 k-points, spin-polarised) on 16 vCPUs, summing to 8.7 min.", "r²SCAN relaxation, 8 runs: from 10 s (12 atoms, 105 k-points, 5 steps) to 3.6 min (24 atoms, 60 k-points, spin-polarised, 10 steps) on 16 vCPUs (AMD EPYC), summing to 16 min.", "r²SCAN single point (12 atoms, 96 k-points, spin-polarised, light settings): 96 s on 16 vCPUs (AMD EPYC).", "r²SCAN single point with band energies (12 atoms, 324 k-points, bands at 188 k-points, spin-polarised): 60 s on 16 vCPUs (AMD EPYC).", "r²SCAN single point with density of states (12 atoms, 60 k-points, 480-point k-mesh for the density of states, spin-polarised): 26 s on 16 vCPUs (AMD EPYC).", "r²SCAN+SOC single point with density of states (12 atoms, 60 k-points, 480-point k-mesh for the density of states): 2.2 min on 16 vCPUs (AMD EPYC).", "Together these used 8.0 vCPU-hours."]}}